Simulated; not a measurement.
{"series": "Single impacts of Ar at 50 eV on amorphous Si₃N₄, at 55° from the normal, aimed at point 1 of an evenly scattered sequence", "what_changes": "the surface's ending or coverage, and with it the atoms at the aim", "about": "These values are gathered from the members' own records, and the series may have further members that aren't given here. A pair of members is compared in the methods that have both. The methods disagree on it if two put it in opposite orders, each by more than any stated margin, and it's otherwise too close to tell if one is within that margin. Signs are counted likewise. A percentage is null where the mean size is within the margin. Agreement between methods doesn't show that they're right.", "quantities": [{"quantity": "the share of its energy that the projectile takes away, in %", "methods_and_checks": ["Each value is from one trajectory of a neutral atom into a slab at rest, by Born–Oppenheimer dynamics in VASP in the functional that is named. It hasn't been checked against measurements. The periodic cells are small, which can change what leaves and the damage. Such cells were tested against much larger ones with Ar, on a learned potential. Where either cell lost an atom off its top, both lost as many in about 70%. The counts of broken bonds differed by 28% of their mean. Bonds are judged by distance."], "members": [{"member": "a rearranged form of amorphous Si₃N₄ with F and NH", "note": "In r²SCAN: The Ar is reflected, and keeps 10.73 eV (21.5% of its energy). Nothing else leaves within 230 fs. Once relaxed, atoms of the slab that have moved by over 1 Å: 1 F (it began 0.4 Å beneath the host's top). The furthest move is 5.07 Å. Bonds between its remaining atoms that are broken: 1 Si–F. New ones: 1 Si–F (1.68 Å). Its own record lists a doubt.", "r²SCAN": 21.5}, {"member": "a rearranged form of amorphous Si₃N₄ with NH₂ and NH", "note": "In r²SCAN: The Ar is reflected, and keeps 4.85 eV (9.7% of its energy). Knocked off the top: H₂ and NH. Once relaxed, atoms of the slab that have moved by over 1 Å: 1 N and 5 H (the deepest began 3.1 Å beneath the host's top). The furthest move is 3.97 Å. Bonds between its remaining atoms that are broken: 1 Si–N. New ones: 1 N–N (1.45 Å). Its own record lists a doubt.", "r²SCAN": 9.7, "PBEsol": 9.6, "RPBE": 13.4}]}, {"quantity": "the projectile's greatest depth beneath the top layer of Si atoms, in Å", "methods_and_checks": ["Each value is from one trajectory of a neutral atom into a slab at rest, by Born–Oppenheimer dynamics in VASP in the functional that is named. It hasn't been checked against measurements. That layer's height is the one above which the slab at rest has about one such atom per 30 Å²."], "members": [{"member": "a rearranged form of amorphous Si₃N₄ with F and NH", "note": "Its highest Si, which is bonded to 3 N and 1 F, lies 0.5 Å above that layer, and its highest atom of any kind 2.0 Å. Its own record lists a doubt.", "r²SCAN": -1.71}, {"member": "a rearranged form of amorphous Si₃N₄ with NH₂ and NH", "note": "Its highest Si, which is bonded to 4 N, lies 1.3 Å above that layer, and its highest atom of any kind 3.6 Å. Its own record lists a doubt.", "r²SCAN": -1.73, "PBEsol": -1.65, "RPBE": -1.81}]}, {"quantity": "the greatest kinetic energy of any of the slab's atoms, in eV", "methods_and_checks": ["Each value is from one trajectory of a neutral atom into a slab at rest, by Born–Oppenheimer dynamics in VASP in the functional that is named. It hasn't been checked against measurements."], "members": [{"member": "a rearranged form of amorphous Si₃N₄ with F and NH", "note": "Its own record lists a doubt.", "r²SCAN": 26.74}, {"member": "a rearranged form of amorphous Si₃N₄ with NH₂ and NH", "note": "Its own record lists a doubt.", "r²SCAN": 10.86, "PBEsol": 10.91, "RPBE": 10.55}]}, {"quantity": "the potential energy at the step with the greatest force on the projectile, in eV", "methods_and_checks": ["Single points in VASP on structures from one r²SCAN trajectory for each member, counted from the slab at rest and the projectile far away. All the methods share those structures, and what an impact leaves is partly chance, so their agreement doesn't make a jump between members a trend. No such energy has been checked against a measurement."], "members": [{"member": "a rearranged form of amorphous Si₃N₄ with F and NH", "note": "Its own record lists a doubt.", "r²SCAN": 14.96, "r²SCAN+rVV10": 14.81, "PBEsol": 14.19, "RPBE": 15.27}, {"member": "a rearranged form of amorphous Si₃N₄ with NH₂ and NH", "note": "Its own record lists a doubt.", "r²SCAN": 9.62, "r²SCAN+rVV10": 9.49, "PBEsol": 8.97, "RPBE": 9.77}], "agreement": {"margin": 0.2, "all methods": {"on_each_member's_sign": {"agree": 2, "disagree": 0}, "on_each_pair's_order": {"agree": 1, "disagree": 0}}, "r²SCAN+rVV10 against r²SCAN": {"on_each_member's_sign": {"agree": 2, "disagree": 0}, "on_each_pair's_order": {"agree": 1, "disagree": 0}, "mean_difference": -0.14, "mean_absolute_difference_as_percent_of_the_mean_size": 1.1, "mean_absolute_difference_in_changes_between_members_as_percent_of_their_mean_size": 0.4}, "PBEsol against r²SCAN": {"on_each_member's_sign": {"agree": 2, "disagree": 0}, "on_each_pair's_order": {"agree": 1, "disagree": 0}, "mean_difference": -0.71, "mean_absolute_difference_as_percent_of_the_mean_size": 5.8, "mean_absolute_difference_in_changes_between_members_as_percent_of_their_mean_size": 2.2}, "RPBE against r²SCAN": {"on_each_member's_sign": {"agree": 2, "disagree": 0}, "on_each_pair's_order": {"agree": 1, "disagree": 0}, "mean_difference": 0.23, "mean_absolute_difference_as_percent_of_the_mean_size": 1.9, "mean_absolute_difference_in_changes_between_members_as_percent_of_their_mean_size": 3.0}}}, {"quantity": "the lasting energy of the relaxed slab and of all that left it, in eV", "methods_and_checks": ["Single points in VASP on structures from one r²SCAN trajectory for each member, counted from the slab at rest and the projectile far away. All the methods share those structures, and what an impact leaves is partly chance, so their agreement doesn't make a jump between members a trend. No such energy has been checked against a measurement. The periodic cells are small, which can change what leaves and the damage. Such cells were tested against much larger ones with Ar, on a learned potential. Where either cell lost an atom off its top, both lost as many in about 70%. The counts of broken bonds differed by 28% of their mean. Bonds are judged by distance."], "members": [{"member": "a rearranged form of amorphous Si₃N₄ with F and NH", "note": "Its own record lists a doubt.", "r²SCAN": 3.94, "r²SCAN+rVV10": 3.87, "PBEsol": 3.63, "RPBE": 3.99}, {"member": "a rearranged form of amorphous Si₃N₄ with NH₂ and NH", "note": "Its own record lists a doubt.", "r²SCAN": 12.97, "r²SCAN+rVV10": 13.07, "PBEsol": 12.86, "RPBE": 11.87}], "agreement": {"margin": 0.3, "all methods": {"on_each_member's_sign": {"agree": 2, "disagree": 0}, "on_each_pair's_order": {"agree": 1, "disagree": 0}}, "r²SCAN+rVV10 against r²SCAN": {"on_each_member's_sign": {"agree": 2, "disagree": 0}, "on_each_pair's_order": {"agree": 1, "disagree": 0}, "mean_difference": 0.015, "mean_absolute_difference_as_percent_of_the_mean_size": 1.0, "mean_absolute_difference_in_changes_between_members_as_percent_of_their_mean_size": 1.9}, "PBEsol against r²SCAN": {"on_each_member's_sign": {"agree": 2, "disagree": 0}, "on_each_pair's_order": {"agree": 1, "disagree": 0}, "mean_difference": -0.21, "mean_absolute_difference_as_percent_of_the_mean_size": 2.5, "mean_absolute_difference_in_changes_between_members_as_percent_of_their_mean_size": 2.2}, "RPBE against r²SCAN": {"on_each_member's_sign": {"agree": 2, "disagree": 0}, "on_each_pair's_order": {"agree": 1, "disagree": 0}, "mean_difference": -0.525, "mean_absolute_difference_as_percent_of_the_mean_size": 6.8, "mean_absolute_difference_in_changes_between_members_as_percent_of_their_mean_size": 12.7}}}]}